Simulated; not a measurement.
{"material": "amorphous Ge₄₂Se₃₀S₂₈", "nominal_atomic_percent": {"Ge": 42.0, "S": 28.0, "Se": 30.0}, "how_its_cells_were_made": "A learned potential (a NEP) cooled 6 melts of about 100 atoms (starting temperature 1200 K) at 0.7 K/ps, under 0.3 GPa, and another, PET-MAD, annealed them. VASP, in r²SCAN+rVV10 without spin, then relaxed each glass's atoms and volume at 0 K. The melts were cooled under a load, which was chosen to bring six trial glasses near their measured densities. So fast a quench leaves more disorder than a real glass has, and the composition may really crystallise or unmix.", "cell": "Number 2 of 6. One cell's values scatter about the glass's.", "atoms_in_the_cell": {"Ge": 42, "S": 28, "Se": 30}, "structure": {"method": "A learned potential's quench, last relaxed in r²SCAN+rVV10 by our DFT code.", "cubic_cell_side_angstrom": 13.783, "positions_angstrom": {"Ge": [[11.2, 11.75, 5.61], [0.26, 10.15, 12.72], [5.69, 9.89, 0.11], [6.87, 5.07, 11.87], [5.6, 5.73, 4.6], [1.45, 0.72, 7.79], [4.99, 6.93, 10.65], [3.19, 5.11, 4.6], [9.69, 4.88, 9.15], [7.71, 8.49, 0.4], [1.41, 4.5, 6.34], [0.6, 3.24, 13.77], [6.1, 11.37, 10.5], [10.38, 1.34, 5.06], [11.68, 10.35, 7.65], [8.31, 6.09, 7.46], [5.34, 1.01, 11.28], [11.54, 3.68, 2.07], [8.27, 0.07, 4.97], [2.86, 4.56, 9.97], [3.45, 12.07, 4.62], [1.55, 8.02, 10.09], [5.35, 5.07, 1.03], [2.99, 1.68, 4.37], [10.48, 7.2, 2.32], [10.19, 2.53, 8.45], [3.82, 8.48, 3.33], [4.8, 0.06, 7.51], [12.51, 10.16, 2.36], [8.27, 2.64, 1.41], [12.94, 2.05, 10.71], [11.16, 0.65, 0.08], [7.91, 9.73, 7.25], [3.14, 2.33, 11.06], [4.67, 6.82, 7.44], [11.91, 6.82, 7.09], [11.5, 11.95, 10.88], [8.75, 0.38, 8.97], [10.95, 8.95, 13.27], [6.09, 0.28, 3.57], [6.51, 13.49, 13.11], [1.39, 13.54, 13.19]], "S": [[12.53, 2.59, 8.63], [9.08, 11.68, 4.9], [11.37, 6.94, 0.31], [13.62, 1.21, 0.52], [2.52, 10.07, 4.26], [6.86, 7.6, 8.33], [7.32, 6.28, 0.15], [3.02, 3.46, 3.04], [12.43, 9.04, 11.62], [3.41, 1.88, 8.36], [6.59, 3.3, 13.64], [13.23, 12.23, 12.66], [1.23, 5.08, 8.49], [5.68, 8.01, 4.48], [4.87, 5.0, 9.07], [7.76, 12.31, 11.65], [7.56, 0.75, 6.99], [11.58, 6.15, 9.16], [5.63, 11.95, 4.57], [13.14, 8.67, 7.21], [11.24, 0.75, 11.37], [8.64, 8.49, 2.43], [6.34, 11.09, 8.34], [10.91, 10.68, 0.9], [5.6, 9.49, 11.66], [6.52, 4.6, 2.97], [4.93, 1.57, 5.42], [2.57, 13.62, 3.19]], "Se": [[10.05, 5.08, 3.26], [8.28, 0.19, 0.79], [11.85, 1.6, 3.18], [11.68, 0.06, 6.6], [13.14, 5.41, 5.53], [12.87, 11.92, 3.87], [8.9, 9.08, 12.21], [13.68, 4.68, 1.74], [4.23, 12.83, 10.43], [13.36, 4.1, 11.8], [10.24, 3.38, 6.21], [12.04, 8.29, 3.72], [9.76, 9.92, 8.94], [3.76, 8.56, 8.97], [3.98, 8.45, 0.94], [0.99, 2.14, 5.66], [13.06, 11.78, 9.0], [2.22, 9.95, 11.55], [2.57, 12.38, 6.81], [0.75, 9.68, 1.2], [9.82, 7.31, 6.02], [1.24, 0.74, 10.83], [10.46, 3.13, 13.78], [5.04, 12.09, 0.64], [6.92, 4.61, 6.24], [9.19, 5.46, 11.37], [7.03, 2.04, 10.01], [2.69, 6.21, 11.69], [2.1, 6.85, 3.44], [2.91, 2.86, 13.5]]}}, "density": {"method": "The volume that VASP's r²SCAN+rVV10 gave after the learned potential's quench.", "known_error": "It was about 4% under the measured density in 32 chalcogenide glasses and films.", "g_per_cm3": 4.01}, "thermal_conductivity": {"method": "Calculated by the harmonic theory of Allen and Feldman, in r²SCAN+rVV10 without spin, by our plane-wave PAW DFT code. That relaxed the cell's atoms again at its volume, to 0.003 eV/Å, and found its force constants by perturbation theory, at 300 eV and Γ. They were interpolated to 4×4×4 wavevectors, with the long-ranged forces of the Born charges. A mode's diffusivity sums its couplings to the others by the heat flux, and we gave that sum's delta function a Gaussian's standard deviation of 0.5 meV, which is four spacings of the lower half of the modes. The modes have Bose–Einstein statistics, and the structure is frozen at every temperature. Anharmonicity, the long free paths of sound waves, any electrons' heat and a film's interfaces are left out.", "known_error": "It usually reads low, and it failed its check on changes. For about 35 chalcogenide glasses and films at room temperature, it gave a median of about 0.75 of the measured value, and 0.6 to 1.15 for eight in ten. Most bulk selenides read about 0.7, as did Ge₂Sb₂Te₅, the best-measured film, while one laboratory's films and two Te-rich glasses mostly read high. It followed the changes among bulk Ge–Ga–Se glasses, but among like tellurides it did worse than assuming none. Other temperatures are unchecked, and many such glasses soften or crystallise below 600 K.", "at_300_k_w_per_m_k": 0.204, "along_x_y_and_z_at_300_k_w_per_m_k": [0.196, 0.222, 0.194], "by_temperature_w_per_m_k": {"100 K": 0.173, "150 K": 0.19, "200 K": 0.198, "250 K": 0.202, "300 K": 0.204, "400 K": 0.207, "500 K": 0.208, "600 K": 0.209}}, "dielectric_response": {"method": "Perturbation theory in r²SCAN+rVV10 by our DFT code, on one shifted k-point, with the ions' part from the harmonic modes at Γ. One soft mode can dominate that part in a cell.", "known_error": "These weren't checked against measurements, and defect levels in a quenched cell's gap can inflate them. In 99 chalcogenide cells the electronic constant was a median 6% above that of a method in VASP, and the static one 9%.", "electronic_dielectric_constant": 7.73, "static_dielectric_constant": 13.2, "mean_born_charges_e": {"Ge": 2.37, "S": -1.86, "Se": -1.57}}, "run_times": ["r²SCAN+rVV10 relaxation, perturbation theory with a field and Allen–Feldman sums in our DFT code (100 atoms): 847 s on 16 vCPUs (AMD EPYC)."]}